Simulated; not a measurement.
{"formula": "Cr2FeIr9", "space_group": "P4/mmm", "property": "relaxed structure and formation energy", "method": {"name": "r²SCAN", "program": "dft", "known_error": "On magnetic metals in our tests, it missed measured formation enthalpies by 0.08 eV per atom and volumes by 2% on average. Its competing phases and elements may have used any of our builds. Put on one zero, their energies agreed within 0.13 meV per atom in nine of ten, but about one magnetic run in fifty ended in another state."}, "notes": ["A learned potential took the relaxation's first steps, and DFT finished it. No distortion of lower symmetry was looked for, except any that an order of spins or orbitals brings, so the crystal may be unstable against one.", "The values with spin–orbit coupling rest on a further run, with no atom moved and the spins started along c. All the others leave it out.", "The hull is built from a list of measured and predicted phases of these elements, in the same method. Most of those were relaxed by a learned potential and then loosely by DFT, which in a few left the potential's cell as it was.", "In our tests the cohesive energies of 22 transition metals missed by 0.4 eV per atom on average, and a compound carries its elements' errors in proportion.", "The states at the Fermi level are averaged over about 0.1 eV.", "A label such as Ir1 counts that element's sites, in the structure's order.", "The formation energy is relative to antiferromagnetic bcc Cr, ferromagnetic bcc Fe and fcc Ir.", "Our list of phases has no other structure of this formula, so none was compared.", "r²SCAN puts the magnetic metals Cr, Fe and Co too low in energy beside many of their compounds, so one that has been made can seem unstable, most of all where that element is among its competing phases. In our tests, the formation energies of CoSb, Co₂P, Zr₂Co, HfCo₂, FeGe, FeSi and Cr₃Si lay about 0.1 to 0.2 eV per atom above measured ones, but those of Pt's alloys with Cr or Fe (CrPt₃, FePt, FePt₃ and Fe₃Pt) lay about as far below.", "r²SCAN can give a metal moments that are too large, or that the real one lacks, and can choose the wrong order."], "caution": "Some of these results are doubtful; see the notes after them.", "values": {"formation_energy_eV_per_atom": -0.187, "energy_above_hull_meV_per_atom": 18, "cohesive_energy_eV_per_atom": 6.5, "band_gap_eV": 0.0, "states_at_fermi_level_per_eV_per_atom": 0.74, "unenhanced_sommerfeld_coefficient_mJ_per_K2_per_mol_of_atoms": 1.75, "density_g_per_cm3": 18.99, "volume_Å3_per_atom": 13.77, "magnetic_order": "ferromagnetic", "kind_of_order_is_decided_in_this_method": false, "net_moment_μB_per_formula_unit": 5.81, "formation_energy_with_spin_orbit_eV_per_atom": -0.191, "band_gap_with_spin_orbit_eV": 0.0, "states_at_fermi_level_with_spin_orbit_per_eV_per_atom": 0.76, "dimensions_of_bonding": 3, "is_polar": false, "nearest_neighbours_Å": {"Cr–Ir": 2.66, "Ir–Ir": 2.68, "Fe–Ir": 2.69}, "neighbours": {"Cr": "12 Ir (4 at 2.66, 4 at 2.69 and 4 at 2.71 Å) [cuboctahedron]", "Fe": "12 Ir (4 at 2.69 and 8 at 2.70 Å) [cuboctahedron]", "Ir1": "4 Fe at 2.69 Å and 8 Ir at 2.70 Å [cuboctahedron]", "Ir2": "8 Ir (4 at 2.68 and 4 at 2.69 Å) and 4 Cr at 2.71 Å [cuboctahedron]", "Ir3": "8 Ir (4 at 2.68 and 4 at 2.69 Å) and 4 Cr at 2.69 Å [cuboctahedron]", "Ir4": "2 Cr at 2.66 Å, 8 Ir (6 at 2.69 and 2 at 2.70 Å) and 2 Fe at 2.70 Å [cuboctahedron]"}, "shortest_distances_of_other_pairs_Å": {"Cr–Fe": 3.78, "Cr–Cr": 3.81, "Fe–Fe": 3.81}, "lowest_mixture_of_other_formulas": [{"formula": "CrIr3", "space_group": "Pm-3m", "share_of_atoms": 0.5, "formation_energy_eV_per_atom": -0.249, "structure_is_from": "the Materials Project"}, {"formula": "CrIr7", "space_group": "Fm-3m", "share_of_atoms": 0.333, "formation_energy_eV_per_atom": -0.14, "structure_is_from": "Alexandria"}, {"formula": "FeIr", "space_group": "Pm-3m", "share_of_atoms": 0.167, "formation_energy_eV_per_atom": -0.2, "structure_is_by_analogy": true}], "energy_above_that_mixture_meV_per_atom": 18}, "structure": {"cell": {"a": 3.805, "c": 11.411}, "sites": [["Cr", "2g", 0, 0, 0.3311], ["Fe", "1a", 0, 0, 0], ["Ir", "1c", 0.5, 0.5, 0], ["Ir", "2e", 0, 0.5, 0.5], ["Ir", "2h", 0.5, 0.5, 0.3344], ["Ir", "4i", 0, 0.5, 0.1682]], "relaxed_in": "r²SCAN", "before_relaxation": {"source": "a calculated one from the Alexandria database", "space_group": "P4/mmm", "cell": {"a": 3.819, "c": 11.486}, "sites": [["Cr", "2g", 0, 0, 0.3306], ["Fe", "1a", 0, 0, 0], ["Ir", "1c", 0.5, 0.5, 0], ["Ir", "2e", 0, 0.5, 0.5], ["Ir", "2h", 0.5, 0.5, 0.3345], ["Ir", "4i", 0, 0.5, 0.1687]]}}, "notes_on_the_results": {"notes": ["The magnetic order is undecided, since the lowest states are too close to rank with confidence."]}, "run_times": {"relaxation_and_ground_state": ["The learned potential PET-OMat, first guess at the structure, which DFT may not use (12 atoms): 9 s on 4 vCPUs (Intel Xeon).", "r²SCAN single point, 9 runs (12 atoms): from 11 s (243 k-points, light settings) to 24 s (243 k-points, spin-polarised, light settings) on 4 vCPUs (AMD EPYC), summing to 2.5 min.", "r²SCAN single point, 15 runs (spin-polarised): from 10 s (24 atoms, 100 k-points, light settings) to 1.9 min (48 atoms, 162 k-points) on 16 vCPUs (AMD EPYC), summing to 6.0 min.", "r²SCAN relaxation, 6 runs (spin-polarised): from 16 s (12 atoms, 486 k-points, 3 steps) to 4.0 min (48 atoms, 162 k-points, 5 steps) on 16 vCPUs (AMD EPYC), summing to 7.3 min.", "r²SCAN single point with band energies (12 atoms, 648 k-points, bands at 126 k-points, spin-polarised): 27 s on 16 vCPUs (AMD EPYC).", "r²SCAN single point with density of states (12 atoms, 128 k-points, 1,024-point k-mesh for the density of states, spin-polarised): 17 s on 16 vCPUs (AMD EPYC).", "r²SCAN+SOC single point with density of states (12 atoms, 128 k-points, 1,024-point k-mesh for the density of states): 44 s on 16 vCPUs (AMD EPYC).", "Together these used 4.1 vCPU-hours."]}}